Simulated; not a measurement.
{"formula": "CaBi2GaO6", "space_group": "R3", "property": "band gap", "method": {"name": "HSE06, without phonons or spin–orbit coupling, but for the values that name the coupling", "program": "dft", "known_error": "We have no test on such magnets, and in our tests on 44 magnetic insulators of 3d metals HSE06 missed the measured gap by 0.7 eV on average."}, "notes": ["The least direct gap is taken within one spin.", "HSE06's band edges were sought on its k-mesh, at points where the ground state's bands lie at or near their edges, and where its own levels pointed to a narrower gap. So a place that symmetry doesn't fix is usually taken from those bands, and is only rough.", "That is with the moments along c, and is only an estimate, since a magnet's band edges may be other states in the two methods.", "Coordinates of k are in the reciprocal axes of the conventional cell.", "The remaining notes are on the crystal's structure and ground state.", "r²SCAN can choose the wrong magnetic order, or give one to a crystal that really has none."], "caution": "The crystal's structure or ground state is in some doubt; see the notes after the results.", "structure": {"cell": {"a": 5.67, "c": 14.802}, "sites": [["Ca", "3a", 0, 0, 0], ["Bi", "3a", 0, 0, 0.2146], ["Bi", "3a", 0, 0, 0.723], ["Ga", "3a", 0, 0, 0.5094], ["O", "9b", 0.0027, 0.4058, 0.7806], ["O", "9b", 0.0064, 0.7324, 0.6047]], "relaxed_in": "r²SCAN", "starting_structure": "a calculated one from the Alexandria database"}, "values": {"band_gap_eV": 0.97, "gap_type": "between opposite spins", "valence_top_at": "near k = (0.15, 0.32, 1.43)", "conduction_bottom_at": "zone-boundary point k = (0, 0, 1.5)", "least_direct_gap_eV": 1.38, "least_direct_gap_at": "near k = (0.07, 0.07, 1.49)", "band_gap_with_spin_orbit_eV": 0.96, "sizes_of_the_largest_moments_within_atomic_spheres_μB": {"O": 0.19, "Bi": 0.12}}, "ground_state": {"method": "r²SCAN", "program": "dft", "energy_above_hull_meV_per_atom": 100, "band_gap_eV": 0.35, "band_gap_with_spin_orbit_eV": 0.33, "magnetic_order": "ferromagnetic", "kind_of_order_is_decided_in_this_method": false}, "notes_on_the_results": {"notes": ["The valence top is in the majority spin, and the conduction bottom in the other.", "The gap with spin–orbit coupling is HSE06's, less the 0.01 eV that the coupling takes from the gap in r²SCAN on this structure.", "The coupling changes the ground state's gap by at most a third, and on average narrows its direct gaps by under a third of the least one, so the bands are taken not to be inverted by it.", "The remaining notes are on the crystal's structure and ground state.", "The magnetic order is undecided, since the lowest states are too close to rank with confidence.", "The gap depends on the order: in r²SCAN and on the same k-points, another state, with opposed spins and no net moment, has a gap that is 0.12 eV wider.", "By the formula's charges, its Bi has a partly filled s shell, so in the real crystal those ions may split into two valences, and have no moments. In our tests the lowest forms of BaBiO₃, SrBiO₃ and BiO₂ had two Bi sites and no moments."]}, "run_times": {"this_property": ["HSE06 single point with band energies (10 atoms, 4×4×4 k-mesh, bands at 2 k-points, spin-polarised): 35 s on 16 vCPUs (AMD EPYC)."]}}